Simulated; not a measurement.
{"formula": "CaAgAu", "space_group": "Imm2", "property": "orbital make-up of the electronic states", "method": {"name": "r²SCAN, with Löwdin's projections of the states", "program": "our DFT code", "known_error": "In our tests on 61 crystals, our DFT code and VASP agreed within 0.05 eV on a centre and 1 point on a share nine times in ten, but another choice of orbitals often changes a share by 10 to 60% of itself, and typically moves a centre by 0.1 eV, or by 0.3 for an early metal's d and 0.7 for a metal's p."}, "notes": ["Our DFT code projects the states on free atoms' orbitals, made orthogonal by Löwdin's method, and our own script averages over energy, so counts and shares are approximate.", "A shell's centre is the mean energy of the middle 80% of its filled states, over all its element's atoms, and its marks are the means around their 10% and 90% points. Its count includes its share of the bonds, so a formally empty shell has one too.", "Energies are from the Fermi level, and states are counted down to −12 eV. A shell may have gaps between its marks, so its centre is a mean and needn't be a level. Weight in a distant band can pull a mark far out, and the centre too.", "Densities of states are of both spins, and are converged to about 5%, except beside narrow peaks and in dips. Those at the Fermi level are averaged over about 0.1 eV, so beside a steep edge they take in its tail.", "The empty d shell of Ca is projected on for the shares, and not for the counts.", "The d shell of Ca is wide enough to take in part of the neighbours' states, so its weight at the Fermi level can be too high.", "These states are calculated without spin–orbit coupling, which would split Au 5d."], "caution": "Some of these results are doubtful; see the notes after them.", "values": {"filled_shells": {"Ag 4d": {"electrons_per_atom": 9.9, "centre_eV": -4.99, "lower_mark_eV": -5.9, "upper_mark_eV": -3.5}, "Au 5d": {"electrons_per_atom": 9.8, "centre_eV": -4.54, "lower_mark_eV": -5.8, "upper_mark_eV": -3.3}}, "states_at_the_fermi_level_per_eV_per_atom": 0.32, "mean_states_per_eV_per_atom_in_ranges_from_the_fermi_level": {"−1.5 to 0 eV": 0.29, "−0.3 to 0 eV": 0.28, "0 to 0.3 eV": 0.36, "0 to 1.5 eV": 0.52}, "shares_at_the_fermi_level_percent": {"Ca 3d": 30, "Au 5d": 4, "Ag 4d": 3, "the rest": 62}, "states_at_the_fermi_level_per_eV_per_atom_of_its_element": {"Ca 3d": 0.29, "Ag 4d": 0.028, "Au 5d": 0.041}}, "structure": {"cell": {"a": 4.663, "b": 7.153, "c": 8.127}, "sites": [["Ca", "2a", 0, 0, 0], ["Ca", "2b", 0, 0.5, 0.0857], ["Ag", "4d", 0, 0.2008, 0.3779], ["Au", "4d", 0, 0.2904, 0.7036]], "relaxed_in": "r²SCAN", "starting_structure": "a calculated one from the Open Quantum Materials Database"}, "ground_state": {"method": "r²SCAN", "program": "our DFT code", "energy_above_hull_meV_per_atom": 31, "magnetic_order": "none"}, "notes_on_the_results": {"notes": ["Within 1.5 eV of the Fermi level the density of states, per eV and atom and averaged over about 0.1 eV, is highest (0.68) at +1.20 eV. Within 1.5 eV of the Fermi level it is lowest (0.22) at the lower end of that range.", "The rest of the states lies in shells that aren't named, such as most elements' outer s, or in no orbital, as between the atoms. At the Fermi level it is so large that the named shells are a poor description. Most metals' empty p shells aren't projected on, so their neighbours' counts and shares take in part of that weight.", "The remaining notes are on the crystal's structure and ground state.", "The crystal lies 31 meV per atom above another structure of this formula, one built by analogy with a form of CaAuCd, in space group Pnma."]}, "run_times": {"this_property": ["Our DFT code, r²SCAN single point with density of states, 2 runs (6 atoms, 9×9×9 k-mesh, 16×16×16 k-mesh for the density of states): 28 to 68 s each on 16 vCPUs.", "Of these, the runs added for the analysis of the shells (methods run: r²SCAN) used 7.5 vCPU-minutes.", "Of these, the runs added for the analysis of the Fermi level (methods run: r²SCAN) used 18 vCPU-minutes.", "A calculation may also rest on runs that weren't added for it."]}}